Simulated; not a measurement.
{"formula": "La4GaSe3", "space_group": "Pm-3m", "property": "orbital make-up of the electronic states", "method": {"name": "r²SCAN+rVV10, with Löwdin's projections of the states", "program": "our DFT code", "known_error": "In our tests on 61 crystals, our DFT code and VASP agreed within 0.05 eV on a centre and 1 point on a share nine times in ten, but another choice of orbitals often changes a share by 10 to 60% of itself, and typically moves a centre by 0.1 eV, or by 0.3 for an early metal's d and 0.7 for a metal's p."}, "notes": ["Our DFT code projects the states on free atoms' orbitals, made orthogonal by Löwdin's method, and our own script averages over energy, so counts and shares are approximate.", "A shell's centre is the mean energy of the middle 80% of its filled states, over all its element's atoms, and its marks are the means around their 10% and 90% points. Its count includes its share of the bonds, so a formally empty shell has one too.", "Energies are from the Fermi level, and states are counted down to −12 eV, or −17 for La 5d, Ga 4s, Ga 4p and Se 4p. A shell may have gaps between its marks, so its centre is a mean and needn't be a level. Weight in a distant band can pull a mark far out, and the centre too.", "Densities of states are of both spins, and are converged to about 5%, except beside narrow peaks and in dips. Those at the Fermi level are averaged over about 0.1 eV, so beside a steep edge they take in its tail.", "The rest of the states lies in shells that aren't named, such as most elements' outer s, or in no orbital, as between the atoms. Most metals' empty p shells aren't projected on, so their neighbours' counts and shares take in part of that weight.", "The d shell of La is wide enough to take in part of the neighbours' states, so its weight in the filled states and at the Fermi level can be too high.", "The f shell of La is empty in the free atom, so its count is mixed in from other states, and its weight in the filled states and at the Fermi level depends much on the projection.", "These states are calculated without spin–orbit coupling, which would split Se 4p."], "values": {"filled_shells": {"La 5d": {"electrons_per_atom": 2.1, "centre_eV": -2.72, "lower_mark_eV": null, "upper_mark_eV": -0.5}, "La 4f": {"electrons_per_atom": 0.2, "centre_eV": -2.32, "lower_mark_eV": -4.5, "upper_mark_eV": -0.3}, "Ga 4s": {"electrons_per_atom": 1.2, "centre_eV": -5.6, "lower_mark_eV": -6.1, "upper_mark_eV": -4.4}, "Ga 4p": {"electrons_per_atom": 2.1, "centre_eV": -0.99, "lower_mark_eV": -1.9, "upper_mark_eV": -0.5}, "Se 4p": {"electrons_per_atom": 4.5, "centre_eV": -4.17, "lower_mark_eV": -4.9, "upper_mark_eV": -3.5}}, "states_at_the_fermi_level_per_eV_per_atom": 0.29, "mean_states_per_eV_per_atom_in_ranges_from_the_fermi_level": {"−1.5 to 0 eV": 0.58, "−0.3 to 0 eV": 0.25, "0 to 0.3 eV": 0.52, "0 to 1.5 eV": 1.25}, "shares_at_the_fermi_level_percent": {"La 5d": 67, "La 4f": 13, "Ga 4p": 11, "Se 4p": 4, "the rest": 5}, "states_at_the_fermi_level_per_eV_per_atom_of_its_element": {"La 5d": 0.38, "La 4f": 0.077, "Ga 4s": 0.003, "Ga 4p": 0.25, "Se 4p": 0.027}}, "structure": {"cell": {"a": 6.127}, "sites": [["La", "1a", 0, 0, 0], ["La", "3c", 0, 0.5, 0.5], ["Ga", "1b", 0.5, 0.5, 0.5], ["Se", "3d", 0.5, 0, 0]], "relaxed_in": "r²SCAN+rVV10", "starting_structure": "a calculated one from the Alexandria database"}, "ground_state": {"method": "r²SCAN+rVV10", "program": "our DFT code", "energy_above_hull_meV_per_atom": 0, "magnetic_order": "none"}, "notes_on_the_results": {"notes": ["Part of La 5d lies far down, among the s bands, which pull its lower mark down to −7.8 eV, so that isn't given as a value.", "Within 1.5 eV of the Fermi level the density of states, per eV and atom and averaged over about 0.1 eV, is highest (5.41) at the upper end of that range. Within 1.5 eV of the Fermi level it is lowest (0.19) at the lower end of that range."]}, "run_times": {"this_property": ["Our DFT code, r²SCAN+rVV10 single point with density of states (8 atoms, 6×6×6 k-mesh, 11×11×11 k-mesh for the density of states): 24 s on 4 vCPUs (AMD EPYC)."]}}